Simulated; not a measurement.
{"formula": "HgCr2S4", "space_group": "Fd-3m", "property": "the optical frequencies, with the atoms that move in each", "method": {"name": "lattice dynamics at Γ, starting from the crystal as relaxed in vdW-DF3-opt2", "program": "VASP 6.6.1", "run_in": "vdW-DF3-opt2", "as_run": ["VASP calculated the vibrations at Γ from displacements in vdW-DF3-opt2, for the relaxed crystal, in its magnetic order."], "in_general": "The harmonic frequencies at the zone centre of the primitive cell are calculated in the ground state's own method and magnetic order, for a metal or an insulator. They leave out the longitudinal shift, anharmonicity and the rest of the zone, so they can't show that a crystal is stable. Against 15 or more crystals' measurements, r²SCAN's and HSE06's highest frequency was typically 2 or 3% off, more if soft. Our DFT code gives the force constants, or VASP the forces on displaced atoms, from which our own scripts take them. The scripts impose the crystal's symmetry and the acoustic sum rule, and find the modes.", "caveats": ["The ground state's runs didn't search the filling of the open d or f shell, so a state of lower energy, perhaps with a gap, may have been missed."]}, "notes": ["VASP calculated the vibrations at Γ from displacements in vdW-DF3-opt2, for the relaxed crystal, in its magnetic order."], "values": {"lowest_optical_vibration_at_Γ_in_cm⁻¹": 64, "highest_vibration_at_Γ_without_the_longitudinal_shift_in_cm⁻¹": 369}, "structure": {"origin_choice": 2, "cell": {"a": 10.25}, "sites": [["Hg", "8a", 0.125, 0.125, 0.125], ["Cr", "16d", 0.5, 0.5, 0.5], ["S", "32e", 0.2666, 0.2666, 0.2666]], "relaxed_in": "vdW-DF3-opt2", "starting_structure": "a calculated one from the Materials Project"}, "notes_on_the_results": {"notes": ["Optical vibrations at Γ in cm⁻¹, each with the element that has the largest share of its kinetic energy: 64 (×3, 97% Hg), 72 (×3, 47% Hg), 123 (×3, 55% Cr), 197 (×2, 75% Cr), 227 (×3, 64% Cr), 230 (×3, 100% S), 248 (×2, 100% S), 262 (×3, 99% S), 290 (×3, 55% S), 291 (×2, 75% S), 297 (84% Cr), 314 (×3, 53% Cr), 326 (×3, 98% S), 349 (×3, 66% S), 368 (84% S), 369 (100% S).", "Each element's frequency in cm⁻¹, if one of its atoms moved in every primitive cell, all in step, with the other atoms held, as a root mean square over sites and directions: Hg 82, Cr 244 and S 274. The root mean square of all the frequencies at Γ, with the three acoustic ones as zero, is 247 cm⁻¹."]}, "run_times": {"this_calculation": ["VASP, vdW-DF3-opt2 forces in one displaced cell for Γ phonons, 4 runs (14 atoms, 7×7×7 k-mesh, spin-polarised): 18 to 26 min each on 16 vCPUs, summing to 88 min."]}}